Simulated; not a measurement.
{"formula": "Ti6RhAu", "space_group": "Pm-3", "property": "Mössbauer parameters", "of": {"nucleus": "197Au"}, "method": {"name": "r²SCAN", "program": "dft", "known_error": "Those of linear gold(I) were 11 to 38% too small, and those of square-planar gold(III) up to 1.9 mm/s off, most of all where the measured one is near zero. These runs use the DFT code's usual PAW data, as the ground state did."}, "notes": ["The hyperfine field rests on the calculated magnetic order, leaves out its orbital and dipolar parts, which can be as large, and isn't given as a value. It has hardly been tested at this nucleus, and may be several times off.", "Spin–orbit coupling is left out, which can move the gradients at and beside Au. In our tests it moved some heavy elements' by next to nothing, and Bi's in Bi₂Se₃ by over half.", "The gradients are those of the magnetic state, whose order, uneven filling of the orbitals or slight distortion can give a site a gradient or an asymmetry that the structure's symmetry forbids.", "The line was fitted to shifts from −1.47 to +2.45 mm/s, so one outside that range may be further off."], "caution": "The crystal's structure or ground state is in some doubt; see the notes after the results.", "structure": {"cell": {"a": 5.056}, "sites": [["Ti", "6f", 0.247, 0, 0.5], ["Rh", "1a", 0, 0, 0], ["Au", "1b", 0.5, 0.5, 0.5]], "relaxed_in": "r²SCAN", "starting_structure": "a calculated one from the Alexandria database"}, "values": {"sites": {"Au": {"isomer_shift_mm_per_s": null, "quadrupole_splitting_mm_per_s": 0.1, "Vzz_1e21_V_per_m2": 0.95, "asymmetry": 0.42, "Vzz_axis": "along ⟨100⟩", "contact_hyperfine_field_T": null}}}, "ground_state": {"method": "r²SCAN", "program": "dft", "energy_above_hull_meV_per_atom": 35, "magnetic_order": "ferrimagnetic", "kind_of_order_is_decided_in_this_method": false}, "notes_on_the_results": {"notes": ["The parameters are for atoms at rest. Velocities are for the γ ray of 77.3 keV. The splitting has the sign of eQVzz, for the ground level's tabulated quadrupole moment Q of +547 mb (Stone, IAEA, INDC(NDS)-0833, 2021).", "At Au the isomer shift comes out as +6.15 mm/s.", "At Au the calculation gives a contact hyperfine field of −10.3 T, counted as positive along the crystal's net spin moment.", "By Löwdin's projections in the DFT code, Au's d orbitals hold 9.44 electrons, and dxy + dx²−y² − (dxz + dyz)/2 − dz² is 0.00, with z along the axis of Vzz. These counts move charge from anions to cations, so they compare only between sites with like neighbours, and to about 0.03 electron. A positive imbalance makes Vzz more positive, but uneven p orbitals, which aren't counted, often outweigh it.", "The isomer shift is against a source in Pt, from the density at the nucleus by a straight line that is fitted to the measured shifts of 12 sites. It misses those by nearly a fifth of their range, so the shift isn't given as a value.", "The structure's symmetry would allow no gradient at Au, but the magnetic order, or a distortion too slight to be shown, breaks that symmetry.", "The remaining notes are on the crystal's structure and ground state.", "The magnetic order is undecided, since the lowest states are too close to rank with confidence. DFT often gives a metal weak moments that the real one lacks, so this one's may not be real."]}, "run_times": {"this_property": ["r²SCAN single point with electric field gradients (8 atoms, 3,168 k-points, spin-polarised): 58 s on 16 vCPUs (Intel Xeon).", "r²SCAN single point with electric field gradients on a coarser k-mesh as a check (8 atoms, 1,458 k-points, spin-polarised): 2.3 min on 16 vCPUs (Intel Xeon).", "r²SCAN single point (8 atoms, 686 k-points, spin-polarised): 40 s on 16 vCPUs (AMD EPYC).", "Together these used 63 vCPU-minutes."]}}